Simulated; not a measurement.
{"formula": "HgTe", "space_group": "F-43m", "property": "relaxed structure and ground state", "method": {"name": "LDA", "program": "dft", "in_general": "The crystal is relaxed with density functional theory in a plane-wave PAW code, using LDA, the local density approximation, with spin. DFT starts from a learned potential's guess (PET-MAD or PET-OMat) where that lies near the starting structure, and from the starting structure too where the guess goes far. A few collinear magnetic orders are tried wherever a moment survives, and the relaxation keeps the starting symmetry unless such an order lowers it. All this is at 0 K, for perfectly ordered crystals, without zero-point energy, spin–orbit coupling, a Hubbard U or long-range dispersion forces.", "caveats": ["Its PAW files were made for PBE, and in tests two programs' LDA formation energies typically differed by 0.01 eV per atom, and by 0.02 in oxides."]}, "values": {"volume_Å3_per_atom": 33.3, "density_g_per_cm3": 8.18, "formation_energy_eV_per_atom": -0.128, "band_gap_eV": 0.0, "magnetic_order": "none"}, "structure": {"cell": {"a": 6.434}, "sites": [["Hg", "4a", 0, 0, 0], ["Te", "4c", 0.25, 0.25, 0.25]], "relaxed_in": "LDA", "starting_structure": "a measured one from the Crystallography Open Database", "before_relaxation": {"space_group": "F-43m", "cell": {"a": 6.46}, "sites": [["Hg", "4a", 0, 0, 0], ["Te", "4c", 0.25, 0.25, 0.25]]}}, "measured": ["Measured at an unlisted temperature: a = 6.460 Å (Delves and Lewis, Journal of Physics and Chemistry of Solids 24, 549, 1963; COD 1537778). The relaxed volume is 1.2% smaller."], "notes_on_the_results": {"notes": ["Relaxed HgTe: space group F-43m, 2 atoms in the primitive cell, 33.30 Å³ per atom, 8.18 g/cm³", "Neighbours: Hg has 4 Te at 2.79 Å [HgTe₄ tetrahedron]. Te has 4 Hg at 2.79 Å.", "Formation energy: −0.128 eV per atom, from solid Hg (space group R-3m) and trigonal Te (space group P3_121).", "Magnetism: no moments. No lower state came from starting with parallel spins.", "Band gap (LDA): none, or under 0.05 eV, as the valence and conduction bands touch or nearly do. The density of states at the Fermi level, averaged over about 0.1 eV, is under 0.02 per eV per atom."]}, "run_times": {"this_calculation": ["LDA single point, 4 runs (2 atoms): from 2 s (5×5×5 k-mesh, spin-polarised) to 9 s (9×9×9 k-mesh, spin-polarised, light settings) on 4 vCPUs (Intel Xeon), summing to 21 s.", "LDA relaxation, 2 runs (2 atoms, 4 steps): 33 s (11×11×11 k-mesh) and 48 s (15×15×15 k-mesh) on 4 vCPUs (Intel Xeon).", "LDA single point with band energies, 3 runs (2 atoms, 9×9×9 k-mesh): from 2 s (bands at 2 k-points) to 18 s (bands at 132 k-points) on 4 vCPUs (Intel Xeon), summing to 27 s.", "Together these used 8.6 vCPU-minutes."]}}